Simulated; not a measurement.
{"material": "amorphous Si₃N₄", "defect": "interstitial Br", "method": "These results are calculated by density functional theory, in the hybrid HSE06 unless a key names another functional. The film is modelled by 6 periodic cells, with no surface, which were chosen from 32 for a low energy, a wide gap and few dangling bonds. First learned NEP potentials quenched them from the melt at about 20 K/ps and a chosen density, with springs against gas molecules, and the learned PET-MAD-S 1.6 annealed those. r²SCAN then aged each by keeping whichever of over 100 local disturbances lowered it, and r²SCAN+rVV10 relaxed it to zero stress. Plain r²SCAN then relaxed its atoms once more. Each site is a random hollow of a cell. The film only relaxes about the defect, and isn't melted or annealed with it, so an impurity that was there during growth may be bonded otherwise. The search can move the defect by a bond or more, and to another place at each charge. Our plane-wave PAW DFT code relaxed each charge at fixed volume and spin, first in r²SCAN (500 eV) from distorted starts and from the neighbouring charges' structures, and then in HSE06 (450 eV) from the best of those, at Γ. Spin–orbit coupling and zero-point motion are left out. Charged cells have Kumagai and Oba's correction, and vertical levels that of Gake et al., both in our own code, with the film's dielectric constants from perturbation theory in r²SCAN, at Γ in one to three of its cells.", "known_error": "In our tests, mostly on vacancies, H and main-group guests in oxides and nitrides, a site's thermodynamic level in HSE06 moved by 0.05 eV in VASP at the same structures (root mean square), by 0.2 in a cell four times as large, and by 0.2 with 60% more starts, which moved a mean of six sites by 0.1. Most hardly moved, and a few by 1 eV or more. Those starts moved HSE06's vertical levels by 0.4 eV, and formation energies in both HSE06 and r²SCAN by 0.2, apart from two sites in Si₃N₄. Where we compared them, HSE06's gaps of such cells lay from about 1.5 eV under measured ones (SiO₂ and AlN) to about 1 over (Nb₂O₅), so whether a level near an edge is in a real film's gap isn't settled.", "check_against_measurements": "We found no measured level of an identified defect in an amorphous nitride. In HSE06, eleven vertical levels in amorphous oxides were 0.9 eV from measured absorption, photoemission and detrapping energies (root mean square), which misses our bar of 0.6, though an absorption also has the attraction that these leave out. The error in a change was 1.2 eV, against 2.1 for predicting none. HSE06's thermodynamic levels in two silicate glasses failed against redox potentials in melts: under 80% of pairs were in order, and changes were worse than predicting none. A melt compensates each charge and these cells don't, and the errors follow the defect's charge, by about 1 eV for each unit.", "definitions": "A level is the Fermi level at which two relaxed charges are equal in energy, whatever barrier lies between them. A vertical level keeps the atoms of its first charge, and has no attraction between electron and hole. Each method's edges are its own highest filled and lowest empty levels of the same cell with nothing added. They can be tail states, and they and the film's own traps can lie on the miscoordinated atoms that a fast quench leaves. U is the level at which a charge gains an electron less that at which it loses one. It is given only at sites where every carrier is on or beside the defect, so its mean needn't be the difference of the mean levels. A carrier counts as spread if under about half of it lies in a sphere of 15 atoms' volume. So small a cell can't hold a shallow, hydrogen-like state. A state with no unpaired electron is spin-restricted. Each method has its own state of each charge, which is the lowest that it found, except that one with a spread carrier has to be 0.7 eV lower to count, and one with a carrier trapped elsewhere 0.5 eV. Charges that weren't tried can be lower, as the film itself can trap further carriers. A bond is any contact within 0.45 Å of the covalent radii's sum that no third atom bridges at over 80°. Formation energies have the Fermi level at the method's own valence edge, and exchange atoms with solid Br₂. They leave out what the glass itself gained, where undoing the defect shows a gain. An atom's spin or share is that in its Voronoi cell.", "charges_tried": ["+1", "0", "−1"], "site": "2 of 6", "place_angstrom": [2.74, 8.91, 5.96], "the_host_cells_atoms_by_number_of_bonds_in_r2scan": {"N": {"2": 1, "3": 60, "4": 3}, "Si": {"4": 46, "5": 2}}, "structure_before_relaxing_made_from_the_r2scan_host": {"lattice_angstrom": [[10.619, -0.158, -0.106], [-0.158, 10.69, -0.141], [-0.106, -0.141, 10.479]], "positions_angstrom": {"N1": [0.55, 4.46, 7.62], "N2": [4.6, 6.64, 1.6], "N3": [0.06, 0.04, 9.48], "N4": [8.17, 7.61, 5.54], "N5": [5.01, 1.41, 7.91], "N6": [9.99, 6.92, 7.73], "N7": [3.79, 0.19, 2.84], "N8": [1.54, 6.43, 2.78], "N9": [5.34, 2.45, 2.53], "N10": [9.63, 4.79, 9.61], "N11": [8.57, 9.39, 0.23], "N12": [2.85, 2.61, 3.83], "N13": [8.96, 4.4, 1.33], "N14": [6.06, 8.9, 1.23], "N15": [9.39, 5.34, 3.94], "N16": [0.97, 1.73, 7.36], "N17": [8.9, 1.53, 7.37], "N18": [7.3, 2.91, 9.3], "N19": [1.65, 4.62, 5.12], "N20": [2.07, 8.1, 8.61], "N21": [0.48, 9.07, 1.73], "N22": [0.34, 3.34, 2.8], "N23": [2.88, 5.61, 7.9], "N24": [4.03, 3.67, 6.18], "N25": [1.42, 6.94, 6.08], "N26": [4.28, 9.87, 5.14], "N27": [3.47, 9.45, 0.34], "N28": [5.15, 1.53, 4.97], "N29": [1.36, 10.52, 4.1], "N30": [-0.05, 8.21, 4.43], "N31": [8.09, 2.64, 3.16], "N32": [10.11, 2.69, 4.92], "N33": [9.4, 1.93, 0.3], "N34": [3.03, 3.09, 8.62], "N35": [6.72, 2.96, 6.47], "N36": [8.3, 8.12, 2.8], "N37": [1.63, 1.11, 1.49], "N38": [6.93, 7.29, 7.66], "N39": [3.98, 5.3, 3.74], "N40": [2.85, 8.22, 4.15], "N41": [4.43, 7.19, 9.51], "N42": [4.89, 9.41, 8.45], "N43": [5.58, 4.73, 8.1], "N44": [5.77, 7.71, 4.06], "N45": [2.2, 6.57, 0.4], "N46": [4.1, 1.62, 0.25], "N47": [9.72, 0.06, 5.54], "N48": [6.36, 5.55, 5.37], "N49": [7.35, 0.08, 9.34], "N50": [6.81, -0.2, 6.52], "N51": [6.74, 5.3, 2.7], "N52": [0.83, 9.57, 6.78], "N53": [9.88, 0.44, 2.74], "N54": [7.0, 0.95, 1.13], "N55": [2.98, 3.95, 1.55], "N56": [4.83, 7.48, 6.45], "N57": [7.17, 5.92, -0.07], "N58": [9.87, 6.99, 0.83], "N59": [8.34, 4.55, 7.32], "N60": [5.41, 4.22, 0.36], "N61": [8.78, 9.35, 7.65], "N62": [2.68, 0.18, 8.81], "N63": [6.59, 10.54, 3.47], "N64": [0.72, 2.88, 10.04], "Si65": [0.19, 9.79, 5.16], "Si66": [4.62, 8.1, 0.63], "Si67": [0.58, 10.62, 2.52], "Si68": [3.36, 0.32, 1.18], "Si69": [1.91, 2.86, 2.38], "Si70": [5.16, 2.37, 6.41], "Si71": [6.01, 0.01, 8.06], "Si72": [3.22, 4.07, 4.69], "Si73": [8.54, 7.73, 7.23], "Si74": [5.89, 0.03, 5.09], "Si75": [6.84, 1.52, 2.72], "Si76": [4.31, 8.19, 5.04], "Si77": [7.69, 1.59, 10.31], "Si78": [8.51, -0.06, 6.72], "Si79": [5.98, 5.63, 1.19], "Si80": [5.6, 5.83, 3.87], "Si81": [3.21, 9.35, 9.07], "Si82": [0.13, 4.29, 4.31], "Si83": [1.45, 7.29, 4.33], "Si84": [6.7, 8.83, 2.92], "Si85": [3.69, 1.57, 9.02], "Si86": [9.71, 1.98, 3.33], "Si87": [8.93, 9.93, 9.21], "Si88": [9.95, 3.58, 0.15], "Si89": [8.23, 4.39, 2.87], "Si90": [1.65, 5.39, 6.66], "Si91": [4.47, 3.08, 1.15], "Si92": [3.94, 4.32, 7.79], "Si93": [1.3, 3.11, 8.44], "Si94": [10.22, 1.64, 6.21], "Si95": [6.99, 10.07, 0.37], "Si96": [4.25, 1.71, 3.57], "Si97": [9.39, 8.5, 1.46], "Si98": [3.05, 5.73, 2.02], "Si99": [9.09, 7.19, 4.14], "Si100": [6.51, 7.19, 5.89], "Si101": [0.37, 1.46, 0.15], "Si102": [1.14, 0.17, 8.07], "Si103": [8.85, 5.76, 0.32], "Si104": [7.93, 2.86, 7.65], "Si105": [2.77, 6.66, 9.3], "Si106": [0.94, 7.31, 1.36], "Si107": [5.31, 7.75, 8.09], "Si108": [6.71, 4.64, 6.7], "Si109": [2.96, 9.94, 4.0], "Si110": [6.38, 4.36, 9.57], "Si111": [0.9, 7.96, 7.35], "Si112": [9.78, 5.19, 8.0], "Br113": [2.74, 8.91, 5.96]}}, "gap_in_hse06_ev": 4.48, "gap_in_r2scan_ev": 3.59, "levels": [{"charges": "+1/0", "above_valence_edge_in_hse06_ev": 1.7, "below_conduction_edge_in_hse06_ev": 2.78, "above_valence_edge_in_r2scan_ev": 1.05}, {"charges": "0/−1", "above_valence_edge_in_hse06_ev": 1.29, "below_conduction_edge_in_hse06_ev": 3.19, "above_valence_edge_in_r2scan_ev": 0.78}, {"charges": "+1/−1", "above_valence_edge_in_hse06_ev": 1.5, "below_conduction_edge_in_hse06_ev": 2.98, "above_valence_edge_in_r2scan_ev": 0.91}], "vertical_levels": [{"from_charge": "+1", "to_charge": "0", "above_valence_edge_in_hse06_ev": 3.75, "below_conduction_edge_in_hse06_ev": 0.73}, {"from_charge": "0", "to_charge": "+1", "above_valence_edge_in_hse06_ev": 0.04, "below_conduction_edge_in_hse06_ev": 4.44}, {"from_charge": "0", "to_charge": "−1", "above_valence_edge_in_hse06_ev": 2.8, "below_conduction_edge_in_hse06_ev": 1.68}], "u_by_charge_in_hse06_ev": {"0": -0.41}, "states_in_hse06": [{"charge": "+1", "unpaired_electrons": 0, "carriers": "on or beside the defect", "lowest_of_the_charges_tried_at_fermi_levels": "below 1.50 eV", "formation_energy_in_r2scan_ev": 2.37, "correction_included_in_hse06_ev": 0.46, "bonds_of_the_added_Br": "N at 1.92 Å", "new_bonds_between_anions": ["N16–Br113 at 1.92 Å"], "unpaired_electrons_tried_in_either_method": [0, 2], "starts": {"HSE06": 1, "r²SCAN": 25}, "largest_force_ev_per_angstrom": 0.017, "relaxed_positions_of_atoms_that_moved_over_0.15_angstrom": {"N16": [0.88, 1.7, 7.48], "Si93": [1.31, 3.2, 8.57], "Si102": [1.1, 0.06, 8.17], "Br113": [1.96, 12.44, 5.87]}}, {"charge": "0", "unpaired_electrons": 1, "carriers": "on or beside the defect", "formation_energy_in_r2scan_ev": 3.42, "bonds_of_the_added_Br": "N at 2.33 Å", "atoms_with_most_spin": [{"atom": "Br113", "spin": 0.43}, {"atom": "N16", "spin": 0.39, "from_the_added_atom_angstrom": 2.3, "bonds": "Si at 1.76, Si at 1.76, Si at 1.80, Br at 2.33 Å"}], "unpaired_electrons_tried_in_either_method": [1], "starts": {"HSE06": 1, "r²SCAN": 17}, "largest_force_ev_per_angstrom": 0.033, "relaxed_positions_of_atoms_that_moved_over_0.15_angstrom": {"N16": [0.78, 1.75, 7.58], "N29": [1.33, 10.41, 4.0], "Br113": [2.39, 11.99, 5.99]}}, {"charge": "−1", "unpaired_electrons": 0, "lowest_of_the_charges_tried_at_fermi_levels": "above 1.50 eV", "formation_energy_in_r2scan_ev": 4.19, "correction_included_in_hse06_ev": -0.05, "bonds_of_the_added_Br": "Si at 2.39, Si at 2.67 Å", "unpaired_electrons_tried_in_either_method": [0], "starts": {"HSE06": 1, "r²SCAN": 16}, "largest_force_ev_per_angstrom": 0.034, "relaxed_positions_of_atoms_that_moved_over_0.15_angstrom": {"N12": [2.94, 2.7, 3.75], "N16": [0.78, 1.77, 7.57], "N26": [4.51, 9.82, 4.97], "N28": [5.38, 1.59, 4.86], "N29": [1.26, 10.42, 3.98], "N40": [2.83, 8.33, 4.28], "Si74": [6.03, 0.04, 5.02], "Si109": [2.97, 10.07, 4.14], "Br113": [2.66, 11.7, 5.86]}}]}